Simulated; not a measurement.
{"material": "amorphous Zr₀.₆Sn₀.₄O₂ on 3C-SiC", "family": "amorphous insulators on silicon, germanium and other cubic channels", "design": {"channel": "3C-SiC", "host": "Zr", "guest": "Sn", "share": 0.4, "nitrogen": 0}, "what": "one periodic stack of amorphous Zr₀.₆Sn₀.₄O₂ and 3C-SiC(001), with two interfaces", "formula": "Sn11Zr16C60O74Si70", "method": "A stack is periodic, with two abrupt interfaces on 3C-SiC(001), and has no native oxide, interlayer, hydrogen or fixed charge. Both of the channel's faces end in Si. The insulator has just enough extra anions to take the electrons of the faces' cut bonds. The insulator was melted and quenched between the faces by the learned potential PET-MAD, with every mass set to 25 u, under restraints that keep the channel whole, its back bonds free of anions, the anions apart and the film unpolarised. Then r²SCAN relaxed it for up to about eight steps at one k-point, with the channel's inner planes held, and lined up the two sides by the potentials at their atoms. The insulator's edges are medians over 6 cells of the glass alone, which PET-MAD quenched and r²SCAN relaxed. They are from PBE0 with 1/ε∞ of exact exchange, in one snapshot of PET-MAD's zero-point and 300 K vibrations. The channel's edges are HSE06's at r²SCAN's lattice, with the valence edge raised as spin–orbit coupling raises r²SCAN's. The code is our DFT code, but for the channel's lattice and spin–orbit shift and the glass's ε∞, which are VASP's.", "check_against_measurements": {"summary": "This method failed its check, against internal photoemission from one group on 12 channels and photoemission from seven groups on silicon. Between channels, a change in the insulator's conduction edge over the channel's valence edge was 0.68 eV off (root mean square), where 0.5 was allowed and predicting no change gives 0.70. A change of insulator was 0.69 eV off for electrons, against 0.64, and 0.87 for holes, against 0.92. Without silica, both were about twice as far off as predicting no change. Against internal photoemission, the conduction edges of insulators other than silica lay 0.5 eV too low on silicon, on average, and 0.5 eV too high on germanium. Barriers for holes were 0.7 eV too high on average, and Al₂O₃'s and HfO₂'s on silicon 0.9 to 2.3 eV too high. Nine of the alloy channels weren't compared, SiGe among them. The channel's gap, which the barrier for electrons subtracts, is unchecked, as are the density, the permittivity and the bonds.", "properties": {}}, "caveats": ["The potential feels no long-range field, and it sets where the ions near the interface end up, and so the interface's dipole. Melting eight pairs again in r²SCAN moved their mean barriers by up to 0.7 eV, and the standard errors leave that out.", "A stack has a gap if r²SCAN gives it over 0.3 eV at its one k-point. The others are averaged in, and the mean is unsound if they are the majority.", "By our own rule, a cell is partly crystallised if its cations' strongest Bragg peak is over half a perfect crystal's. Glassy ones have 0.15 to 0.4 of it, and some lie between.", "The hybrid's gaps of these glasses can miss those of real films by about 2 eV either way. Silica's is 9.9 eV against a measured 8.9 (Afanas'ev and Stesmans, 2000)."], "this_stack": {"electron_barrier_ev": 1.234, "hole_barrier_ev": 1.177, "r2scan_gap_at_one_k_point_ev": 0.175}, "mean_of_all_stacks": {"electron_barrier_ev": 0.637, "hole_barrier_ev": 1.774, "percent_with_a_gap": 80.0}, "partly_crystallised": false, "strongest_bragg_peak_of_the_cations": 0.369, "mean_atom_of_the_channel_faces": {"bonds_to_insulator_anions": 2.2, "bonds_to_insulator_cations": 0.0, "bonds_along_the_face": 0.0, "share_with_under_four_bonds": 0.0}, "largest_force_left_ev_angstrom": 0.148, "quench_ps": 14.1, "structure_from_learned_potential": {"lattice_angstrom": [[8.708, 4.354, 0.0], [-4.354, 8.708, 0.0], [0.0, 0.0, 29.321]], "sites_fractional": [["Si", 0.9851, 0.9852, 0.4542], ["Si", 0.2864, 0.1005, 0.4416], ["Si", 0.2094, 0.4036, 0.4399], ["Si", 0.4951, 0.496, 0.4426], ["Si", 0.3958, 0.7991, 0.4425], ["Si", 0.682, 0.8981, 0.4421], ["Si", 0.5728, 0.1826, 0.4485], ["Si", 0.9164, 0.3187, 0.4489], ["Si", 0.7964, 0.6121, 0.4552], ["Si", 0.1091, 0.7019, 0.4414], ["C", 0.2477, 0.2508, 0.4051], ["C", 0.3427, 0.9492, 0.4069], ["C", 0.4475, 0.6478, 0.4068], ["C", 0.5484, 0.3427, 0.4098], ["C", 0.6361, 0.0497, 0.407], ["C", 0.7453, 0.7468, 0.4097], ["C", 0.8482, 0.4575, 0.4116], ["C", 0.9438, 0.1515, 0.4142], ["C", 0.0472, 0.8536, 0.4091], ["C", 0.1558, 0.5521, 0.4053], ["Si", 0.0924, 0.1986, 0.372], ["Si", 0.1939, 0.9003, 0.3708], ["Si", 0.3016, 0.6007, 0.3691], ["Si", 0.4007, 0.2983, 0.3702], ["Si", 0.4938, 0.999, 0.3699], ["Si", 0.6008, 0.6978, 0.3713], ["Si", 0.7017, 0.3992, 0.3735], ["Si", 0.7957, 0.1015, 0.3739], ["Si", 0.8966, 0.7994, 0.3726], ["Si", 0.9971, 0.5019, 0.3718], ["C", 0.15, 0.05, 0.3341], ["C", 0.45, 0.15, 0.3341], ["C", 0.35, 0.45, 0.3341], ["C", 0.65, 0.55, 0.3341], ["C", 0.55, 0.85, 0.3341], ["C", 0.85, 0.95, 0.3341], ["C", 0.75, 0.25, 0.3341], ["C", 0.05, 0.35, 0.3341], ["C", 0.95, 0.65, 0.3341], ["C", 0.25, 0.75, 0.3341], ["Si", 0.0, 0.0, 0.297], ["Si", 0.3, 0.1, 0.297], ["Si", 0.2, 0.4, 0.297], ["Si", 0.5, 0.5, 0.297], ["Si", 0.4, 0.8, 0.297], ["Si", 0.7, 0.9, 0.297], ["Si", 0.6, 0.2, 0.297], ["Si", 0.9, 0.3, 0.297], ["Si", 0.8, 0.6, 0.297], ["Si", 0.1, 0.7, 0.297], ["C", 0.25, 0.25, 0.2599], ["C", 0.35, 0.95, 0.2599], ["C", 0.45, 0.65, 0.2599], ["C", 0.55, 0.35, 0.2599], ["C", 0.65, 0.05, 0.2599], ["C", 0.75, 0.75, 0.2599], ["C", 0.85, 0.45, 0.2599], ["C", 0.95, 0.15, 0.2599], ["C", 0.05, 0.85, 0.2599], ["C", 0.15, 0.55, 0.2599], ["Si", 0.1, 0.2, 0.2227], ["Si", 0.2, 0.9, 0.2227], ["Si", 0.3, 0.6, 0.2227], ["Si", 0.4, 0.3, 0.2227], ["Si", 0.5, 1.0, 0.2227], ["Si", 0.6, 0.7, 0.2227], ["Si", 0.7, 0.4, 0.2227], ["Si", 0.8, 0.1, 0.2227], ["Si", 0.9, 0.8, 0.2227], ["Si", 1.0, 0.5, 0.2227], ["C", 0.15, 0.05, 0.1856], ["C", 0.45, 0.15, 0.1856], ["C", 0.35, 0.45, 0.1856], ["C", 0.65, 0.55, 0.1856], ["C", 0.55, 0.85, 0.1856], ["C", 0.85, 0.95, 0.1856], ["C", 0.75, 0.25, 0.1856], ["C", 0.05, 0.35, 0.1856], ["C", 0.95, 0.65, 0.1856], ["C", 0.25, 0.75, 0.1856], ["Si", 0.0, 0.0, 0.1485], ["Si", 0.3, 0.1, 0.1485], ["Si", 0.2, 0.4, 0.1485], ["Si", 0.5, 0.5, 0.1485], ["Si", 0.4, 0.8, 0.1485], ["Si", 0.7, 0.9, 0.1485], ["Si", 0.6, 0.2, 0.1485], ["Si", 0.9, 0.3, 0.1485], ["Si", 0.8, 0.6, 0.1485], ["Si", 0.1, 0.7, 0.1485], ["C", 0.25, 0.25, 0.1114], ["C", 0.35, 0.95, 0.1114], ["C", 0.45, 0.65, 0.1114], ["C", 0.55, 0.35, 0.1114], ["C", 0.65, 0.05, 0.1114], ["C", 0.75, 0.75, 0.1114], ["C", 0.85, 0.45, 0.1114], ["C", 0.95, 0.15, 0.1114], ["C", 0.05, 0.85, 0.1114], ["C", 0.15, 0.55, 0.1114], ["Si", 0.1042, 0.1978, 0.0726], ["Si", 0.2015, 0.9029, 0.0743], ["Si", 0.2985, 0.5996, 0.0753], ["Si", 0.398, 0.2953, 0.0716], ["Si", 0.503, 0.0007, 0.0715], ["Si", 0.602, 0.6987, 0.0755], ["Si", 0.6994, 0.3981, 0.0754], ["Si", 0.7985, 0.098, 0.0714], ["Si", 0.9, 0.8043, 0.0731], ["Si", 0.0013, 0.499, 0.0751], ["C", 0.159, 0.0496, 0.0379], ["C", 0.4545, 0.1488, 0.0308], ["C", 0.3443, 0.4517, 0.0369], ["C", 0.65, 0.5471, 0.0393], ["C", 0.5569, 0.8434, 0.0376], ["C", 0.8528, 0.9518, 0.0314], ["C", 0.7462, 0.2542, 0.0369], ["C", 0.0516, 0.3525, 0.0362], ["C", 0.9511, 0.6481, 0.0397], ["C", 0.251, 0.7487, 0.0395], ["Si", 0.029, 0.0051, 0.9943], ["Si", 0.3174, 0.0721, 0.9839], ["Si", 0.1911, 0.4234, 0.9975], ["Si", 0.4961, 0.5095, 0.0037], ["Si", 0.4054, 0.7869, 0.0036], ["Si", 0.7072, 0.8685, 0.9958], ["Si", 0.5988, 0.2287, 0.9933], ["Si", 0.8959, 0.3035, 0.0017], ["Si", 0.8057, 0.5872, 0.0038], ["Si", 0.0979, 0.707, 0.0035], ["O", 0.0128, 0.908, 0.5071], ["O", 0.6409, 0.9264, 0.95], ["O", 0.6234, 0.9838, 0.6801], ["Zr", 0.2838, 0.2869, 0.7285], ["Zr", 0.0934, 0.4717, 0.8372], ["O", 0.9368, 0.1792, 0.5598], ["O", 0.5733, 0.0984, 0.5879], ["O", 0.7013, 0.2214, 0.7656], ["O", 0.0493, 0.8418, 0.9751], ["O", 0.3181, 0.0055, 0.5575], ["O", 0.4797, 0.9476, 0.854], ["O", 0.2223, 0.3263, 0.9534], ["O", 0.9516, 0.1683, 0.9721], ["Sn", 0.6403, 0.8718, 0.8066], ["O", 0.3489, 0.4471, 0.4706], ["O", 0.3701, 0.3258, 0.618], ["O", 0.2598, 0.4852, 0.7067], ["O", 0.5067, 0.9697, 0.7685], ["Zr", 0.6514, 0.2049, 0.6988], ["Zr", 0.0014, 0.3883, 0.5503], ["O", 0.9499, 0.6182, 0.653], ["Zr", 0.1172, 0.0458, 0.5512], ["O", 0.7898, 0.4551, 0.5721], ["O", 0.6625, 0.1725, 0.4936], ["O", 0.1136, 0.8432, 0.5799], ["Zr", 0.9224, 0.2841, 0.7582], ["O", 0.5377, 0.8481, 0.4693], ["O", 0.8674, 0.1096, 0.7028], ["Zr", 0.3313, 0.0419, 0.8159], ["O", 0.9813, 0.0899, 0.7892], ["O", 0.7483, 0.9728, 0.853], ["Sn", 0.4412, 0.5539, 0.6771], ["Sn", 0.5677, 0.3633, 0.8021], ["Sn", 0.3692, 0.3069, 0.9], ["O", 0.3757, 0.9188, 0.6393], ["O", 0.7827, 0.7419, 0.5907], ["O", 0.6046, 0.56, 0.6322], ["O", 0.1238, 0.3514, 0.7809], ["O", 0.2427, 0.1705, 0.8667], ["O", 0.1936, 0.291, 0.543], ["O", 0.3947, 0.6046, 0.5515], ["O", 0.9728, 0.6473, 0.4668], ["O", 0.4503, 0.6469, 0.9752], ["O", 0.9928, 0.6774, 0.8404], ["Zr", 0.7051, 0.2483, 0.5563], ["O", 0.6269, 0.5438, 0.4721], ["O", 0.0648, 0.5803, 0.5506], ["O", 0.1433, 0.5707, 0.9743], ["Zr", 0.9756, 0.9101, 0.8371], ["O", 0.5326, 0.3784, 0.9712], ["Sn", 0.8574, 0.6384, 0.7887], ["Zr", 0.1105, 0.6498, 0.6893], ["O", 0.2597, 0.0188, 0.7448], ["O", 0.2828, 0.4609, 0.8652], ["O", 0.9716, 0.0206, 0.8917], ["O", 0.0901, 0.8526, 0.693], ["O", 0.82, 0.382, 0.7057], ["O", 0.7781, 0.6804, 0.5092], ["O", 0.0732, 0.3644, 0.469], ["O", 0.2529, 0.7499, 0.4697], ["Zr", 0.6257, 0.6113, 0.5581], ["O", 0.3609, 0.9122, 0.9722], ["O", 0.5538, 0.3893, 0.5457], ["O", 0.1642, 0.0603, 0.9547], ["O", 0.4191, 0.1463, 0.6863], ["O", 0.2882, 0.6511, 0.638], ["O", 0.015, 0.6094, 0.7467], ["Zr", 0.6698, 0.9241, 0.6155], ["O", 0.1736, 0.916, 0.8242], ["O", 0.8479, 0.3445, 0.4987], ["O", 0.8515, 0.4477, 0.9753], ["Sn", 0.9478, 0.7466, 0.5491], ["O", 0.5377, 0.2436, 0.8666], ["O", 0.8737, 0.4356, 0.8035], ["Sn", 0.0739, 0.1826, 0.9087], ["O", 0.8533, 0.9985, 0.6127], ["O", 0.7623, 0.72, 0.9744], ["Sn", 0.3686, 0.119, 0.6165], ["Zr", 0.32, 0.7855, 0.5864], ["O", 0.4198, 0.1487, 0.4699], ["O", 0.4523, 0.7272, 0.7135], ["O", 0.4153, 0.1411, 0.9408], ["Sn", 0.4268, 0.9302, 0.7067], ["O", 0.8179, 0.9541, 0.4667], ["O", 0.8479, 0.8489, 0.7784], ["O", 0.5133, 0.3811, 0.7087], ["O", 0.3888, 0.2353, 0.7841], ["Sn", 0.3528, 0.407, 0.5565], ["Zr", 0.6115, 0.0566, 0.8995], ["Zr", 0.9552, 0.1683, 0.6395], ["O", 0.1499, 0.0681, 0.4725], ["Sn", 0.0498, 0.008, 0.7312], ["O", 0.6596, 0.6691, 0.8056], ["Zr", 0.8106, 0.4761, 0.6436], ["O", 0.9918, 0.3675, 0.6212], ["O", 0.5356, 0.798, 0.5756], ["O", 0.0949, 0.2083, 0.7052], ["O", 0.7395, 0.2588, 0.6338], ["O", 0.1488, 0.1081, 0.6185], ["O", 0.0077, 0.3532, 0.8824], ["O", 0.6845, 0.1838, 0.9492]]}, "structure_after_r2scan": {"lattice_angstrom": [[8.708, 4.354, 0.0], [-4.354, 8.708, 0.0], [0.0, 0.0, 29.321]], "sites_fractional": [["Si", 0.9888, 0.9842, 0.4545], ["Si", 0.2897, 0.1009, 0.4417], ["Si", 0.2127, 0.4037, 0.4406], ["Si", 0.498, 0.4971, 0.4431], ["Si", 0.3987, 0.8002, 0.4425], ["Si", 0.6849, 0.8992, 0.4424], ["Si", 0.5755, 0.1827, 0.4488], ["Si", 0.9202, 0.3162, 0.4492], ["Si", 0.7977, 0.613, 0.4556], ["Si", 0.113, 0.7021, 0.4415], ["C", 0.2493, 0.2511, 0.4056], ["C", 0.3446, 0.9497, 0.4071], ["C", 0.4492, 0.6482, 0.4073], ["C", 0.5502, 0.3436, 0.4103], ["C", 0.6385, 0.0502, 0.4074], ["C", 0.7472, 0.7471, 0.4102], ["C", 0.8505, 0.4569, 0.4129], ["C", 0.9469, 0.1511, 0.4147], ["C", 0.0493, 0.8528, 0.4095], ["C", 0.1575, 0.5515, 0.4059], ["Si", 0.0944, 0.1993, 0.3722], ["Si", 0.1955, 0.9006, 0.371], ["Si", 0.3028, 0.6009, 0.3695], ["Si", 0.402, 0.2986, 0.3706], ["Si", 0.4955, 0.9998, 0.3702], ["Si", 0.6019, 0.6981, 0.3716], ["Si", 0.7028, 0.3995, 0.3738], ["Si", 0.7975, 0.1017, 0.374], ["Si", 0.8981, 0.7996, 0.3729], ["Si", 0.9987, 0.5018, 0.3722], ["C", 0.15, 0.05, 0.3341], ["C", 0.45, 0.15, 0.3341], ["C", 0.35, 0.45, 0.3341], ["C", 0.65, 0.55, 0.3341], ["C", 0.55, 0.85, 0.3341], ["C", 0.85, 0.95, 0.3341], ["C", 0.75, 0.25, 0.3341], ["C", 0.05, 0.35, 0.3341], ["C", 0.95, 0.65, 0.3341], ["C", 0.25, 0.75, 0.3341], ["Si", 0.0, 0.0, 0.297], ["Si", 0.3, 0.1, 0.297], ["Si", 0.2, 0.4, 0.297], ["Si", 0.5, 0.5, 0.297], ["Si", 0.4, 0.8, 0.297], ["Si", 0.7, 0.9, 0.297], ["Si", 0.6, 0.2, 0.297], ["Si", 0.9, 0.3, 0.297], ["Si", 0.8, 0.6, 0.297], ["Si", 0.1, 0.7, 0.297], ["C", 0.25, 0.25, 0.2599], ["C", 0.35, 0.95, 0.2599], ["C", 0.45, 0.65, 0.2599], ["C", 0.55, 0.35, 0.2599], ["C", 0.65, 0.05, 0.2599], ["C", 0.75, 0.75, 0.2599], ["C", 0.85, 0.45, 0.2599], ["C", 0.95, 0.15, 0.2599], ["C", 0.05, 0.85, 0.2599], ["C", 0.15, 0.55, 0.2599], ["Si", 0.1, 0.2, 0.2227], ["Si", 0.2, 0.9, 0.2227], ["Si", 0.3, 0.6, 0.2227], ["Si", 0.4, 0.3, 0.2227], ["Si", 0.5, 1.0, 0.2227], ["Si", 0.6, 0.7, 0.2227], ["Si", 0.7, 0.4, 0.2227], ["Si", 0.8, 0.1, 0.2227], ["Si", 0.9, 0.8, 0.2227], ["Si", 1.0, 0.5, 0.2227], ["C", 0.15, 0.05, 0.1856], ["C", 0.45, 0.15, 0.1856], ["C", 0.35, 0.45, 0.1856], ["C", 0.65, 0.55, 0.1856], ["C", 0.55, 0.85, 0.1856], ["C", 0.85, 0.95, 0.1856], ["C", 0.75, 0.25, 0.1856], ["C", 0.05, 0.35, 0.1856], ["C", 0.95, 0.65, 0.1856], ["C", 0.25, 0.75, 0.1856], ["Si", 0.0, 0.0, 0.1485], ["Si", 0.3, 0.1, 0.1485], ["Si", 0.2, 0.4, 0.1485], ["Si", 0.5, 0.5, 0.1485], ["Si", 0.4, 0.8, 0.1485], ["Si", 0.7, 0.9, 0.1485], ["Si", 0.6, 0.2, 0.1485], ["Si", 0.9, 0.3, 0.1485], ["Si", 0.8, 0.6, 0.1485], ["Si", 0.1, 0.7, 0.1485], ["C", 0.25, 0.25, 0.1114], ["C", 0.35, 0.95, 0.1114], ["C", 0.45, 0.65, 0.1114], ["C", 0.55, 0.35, 0.1114], ["C", 0.65, 0.05, 0.1114], ["C", 0.75, 0.75, 0.1114], ["C", 0.85, 0.45, 0.1114], ["C", 0.95, 0.15, 0.1114], ["C", 0.05, 0.85, 0.1114], ["C", 0.15, 0.55, 0.1114], ["Si", 0.0998, 0.2075, 0.0745], ["Si", 0.2035, 0.8961, 0.0758], ["Si", 0.2993, 0.5995, 0.0751], ["Si", 0.3982, 0.2963, 0.0712], ["Si", 0.5041, 0.9987, 0.0713], ["Si", 0.6029, 0.6985, 0.0752], ["Si", 0.7002, 0.3986, 0.0754], ["Si", 0.7985, 0.0985, 0.0719], ["Si", 0.8995, 0.803, 0.0732], ["Si", 0.002, 0.5008, 0.0745], ["C", 0.1238, 0.0421, 0.0454], ["C", 0.4536, 0.1451, 0.0291], ["C", 0.3462, 0.4521, 0.0363], ["C", 0.6521, 0.5472, 0.039], ["C", 0.5592, 0.8438, 0.0366], ["C", 0.8524, 0.9513, 0.033], ["C", 0.7489, 0.2539, 0.0371], ["C", 0.0549, 0.3536, 0.0348], ["C", 0.9526, 0.6504, 0.0387], ["C", 0.2534, 0.7511, 0.0381], ["Si", 0.034, 0.0115, 0.9919], ["Si", 0.3577, 0.0717, 0.9758], ["Si", 0.1969, 0.4249, 0.9959], ["Si", 0.499, 0.5089, 0.0039], ["Si", 0.4098, 0.7858, 0.0025], ["Si", 0.7108, 0.8706, 0.995], ["Si", 0.608, 0.2318, 0.9924], ["Si", 0.898, 0.303, 0.0013], ["Si", 0.8066, 0.5882, 0.0034], ["Si", 0.0991, 0.7094, 0.0026], ["O", 0.0148, 0.9108, 0.5091], ["O", 0.6585, 0.9411, 0.9492], ["O", 0.6412, 0.9647, 0.6812], ["Zr", 0.3011, 0.2679, 0.7288], ["Zr", 0.1215, 0.4779, 0.8303], ["O", 0.9501, 0.1732, 0.5632], ["O", 0.5959, 0.0842, 0.5902], ["O", 0.7225, 0.2116, 0.7673], ["O", 0.0559, 0.8493, 0.9746], ["O", 0.335, 0.9954, 0.5586], ["O", 0.5175, 0.9594, 0.8535], ["O", 0.238, 0.3349, 0.9499], ["O", 0.9621, 0.167, 0.9723], ["Sn", 0.6703, 0.8827, 0.8057], ["O", 0.3524, 0.4472, 0.4717], ["O", 0.3868, 0.3139, 0.6178], ["O", 0.2841, 0.4651, 0.7068], ["O", 0.5251, 0.9626, 0.7682], ["Zr", 0.6747, 0.1903, 0.6986], ["Zr", 0.0139, 0.3792, 0.5493], ["O", 0.9589, 0.605, 0.6747], ["Zr", 0.1337, 0.0386, 0.5515], ["O", 0.8052, 0.4438, 0.5739], ["O", 0.6638, 0.1707, 0.4945], ["O", 0.1326, 0.8321, 0.5777], ["Zr", 0.9454, 0.2727, 0.7589], ["O", 0.5406, 0.8488, 0.4696], ["O", 0.8837, 0.0919, 0.7052], ["Zr", 0.3568, 0.0391, 0.8156], ["O", 0.0107, 0.0882, 0.793], ["O", 0.7857, 0.9778, 0.8513], ["Sn", 0.4623, 0.5412, 0.6784], ["Sn", 0.5906, 0.3657, 0.7942], ["Sn", 0.3965, 0.3173, 0.8953], ["O", 0.3852, 0.9093, 0.6409], ["O", 0.8103, 0.7216, 0.5941], ["O", 0.6251, 0.5485, 0.6355], ["O", 0.1493, 0.3382, 0.7802], ["O", 0.2707, 0.1717, 0.8681], ["O", 0.2064, 0.2818, 0.5432], ["O", 0.4092, 0.5947, 0.554], ["O", 0.9789, 0.65, 0.4696], ["O", 0.4529, 0.645, 0.975], ["O", 0.0042, 0.691, 0.8445], ["Zr", 0.7201, 0.2385, 0.5564], ["O", 0.6295, 0.5436, 0.4736], ["O", 0.0762, 0.5704, 0.5529], ["O", 0.1452, 0.5728, 0.974], ["Zr", 0.0095, 0.9107, 0.8412], ["O", 0.5357, 0.3785, 0.9709], ["Sn", 0.8992, 0.6487, 0.7861], ["Zr", 0.144, 0.6392, 0.6953], ["O", 0.2767, 0.0169, 0.7473], ["O", 0.3075, 0.4673, 0.8614], ["O", 0.0084, 0.0243, 0.8977], ["O", 0.1267, 0.8415, 0.6968], ["O", 0.8435, 0.3616, 0.7056], ["O", 0.7843, 0.676, 0.511], ["O", 0.077, 0.3642, 0.4704], ["O", 0.2562, 0.7505, 0.4701], ["Zr", 0.6415, 0.5983, 0.5598], ["O", 0.3763, 0.9081, 0.9678], ["O", 0.568, 0.3819, 0.5482], ["O", 0.1903, 0.0804, 0.9649], ["O", 0.4412, 0.1353, 0.6868], ["O", 0.3041, 0.6391, 0.6403], ["O", 0.0935, 0.6109, 0.7623], ["Zr", 0.6967, 0.9088, 0.6172], ["O", 0.207, 0.9106, 0.83], ["O", 0.8557, 0.333, 0.5003], ["O", 0.8533, 0.4479, 0.9754], ["Sn", 0.9632, 0.7381, 0.5467], ["O", 0.5693, 0.2552, 0.8656], ["O", 0.9038, 0.4448, 0.7981], ["Sn", 0.1029, 0.1963, 0.9088], ["O", 0.8786, 0.9867, 0.6163], ["O", 0.7632, 0.7215, 0.974], ["Sn", 0.3895, 0.1075, 0.6164], ["Zr", 0.3364, 0.7747, 0.5879], ["O", 0.4222, 0.1493, 0.4706], ["O", 0.4561, 0.7147, 0.7159], ["O", 0.4455, 0.1443, 0.9354], ["Sn", 0.4403, 0.9186, 0.7069], ["O", 0.8217, 0.9527, 0.4672], ["O", 0.9046, 0.8565, 0.7736], ["O", 0.5405, 0.3706, 0.7115], ["O", 0.4128, 0.2315, 0.785], ["Sn", 0.366, 0.3971, 0.5564], ["Zr", 0.6481, 0.0716, 0.8968], ["Zr", 0.9764, 0.1626, 0.6414], ["O", 0.1545, 0.0663, 0.4735], ["Sn", 0.0559, 0.9895, 0.7341], ["O", 0.7001, 0.6852, 0.8003], ["Zr", 0.8346, 0.4687, 0.6454], ["O", 0.0112, 0.3652, 0.6226], ["O", 0.5561, 0.7847, 0.5796], ["O", 0.1083, 0.1946, 0.7064], ["O", 0.7581, 0.2497, 0.6356], ["O", 0.1671, 0.1002, 0.6193], ["O", 0.0331, 0.356, 0.8767], ["O", 0.7043, 0.1967, 0.9495]]}, "definitions": "The barrier for holes is the channel's valence edge less the insulator's, and that for electrons is the insulator's conduction edge less the channel's. By our own rule, the glass's valence edge passes over one filled level for every 20 anions, which in oxides usually puts it 0.2 to 0.7 eV under the highest, and with nitrogen can put it further. Its conduction edge passes over up to as many empty levels that are spread over fewer than ten atoms.", "run_times": ["r²SCAN and HSE06 on the channel's crystal in our DFT code (8 atoms): 9 s on 16 vCPUs (AMD EPYC).", "melt, quench and vibrations of the glass with PET-MAD, 6 runs (105 atoms): 2,635 to 2,782 s each on 4 vCPUs (AMD EPYC).", "r²SCAN relaxation of the glass in our DFT code, 6 runs (105 atoms): 156 to 496 s each on 16 vCPUs (AMD EPYC, Intel Xeon).", "levels of the glass in our DFT code, once with HSE06 and twice with dielectric-dependent PBE0, 6 runs (105 atoms): 268 to 823 s each on 16 vCPUs (AMD EPYC, Intel Xeon).", "melt and quench of the insulator on the channel with PET-MAD, 10 runs (231 atoms): 689 to 1,535 s each on 16 vCPUs (AMD EPYC, Intel Xeon).", "r²SCAN relaxation of the stack in our DFT code, 10 runs (231 atoms): 81 to 292 s each on 16 vCPUs (AMD EPYC, Intel Xeon)."]}